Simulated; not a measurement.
{"molecule": "GeMeF", "what": "The cross section and rate for the ionisation of fluoro(methyl)germanium by electrons, with its polarisability, in the gas", "formula": "CH3FGe", "ligands": {"Me": "methyl"}, "about": "Each species is calculated as one molecule in vacuum, in its lowest form found. Molecules are chosen to fill series, and some have never been made.", "series": ["The ions of MMeF, in the gas", "The ions of GeFX, in the gas", "The ions of GeMeX, in the gas", "The ions of GeMeₙF, in the gas", "The ions of GeMe₂₋ₙFₙ, in the gas", "The ions of GeMeFₙ, in the gas"], "method": {"structure": "The lowest form found of the neutral, a singlet, from starts that the learned potential OrbMol-v2 proposed. It was relaxed in ωB97X-D3(BJ), in PySCF.", "cross_section": "The binary-encounter-Bethe (BEB) model of Kim and Rudd (Phys. Rev. A 50, 3954), a formula with no fitted constant, on the binding and kinetic energies of Hartree–Fock orbitals from PySCF 2.15.1. Those are in def2-TZVP. The level with the largest share (96%) of the orbital that ωB97X-D3(BJ)'s ion lacks is moved to ωB97M-V's vertical ionisation energy, as is any that lies above that, and the others keep Hartree–Fock's energies, which are often too deep. The rates depend strongly on those levels, so they're rougher than the peak. It's the total over all the ions that a collision gives, but leaves out excitation followed by autoionisation. Orbitals of like energies are listed together. Atoms beyond Ne have that basis uncontracted, and SBKJC core potentials, after Huo and Kim (Chem. Phys. Lett. 319, 576). Ionisation from those cores is left out.", "on_G₀W₀'s_levels": "The same sum, on ωB97X-D3(BJ)'s orbitals in that basis, with their binding energies from PySCF's G₀W₀ (density-fitted, by analytic continuation), and with no level moved. Each estimates a band of the photoelectron spectrum, without spin–orbit coupling, though beyond about 20 eV a real band often breaks up into satellites. Levels that DFT puts deeper than 40 eV only keep DFT's energies, and are marked so. A level's make-up is Löwdin's, in the free atoms' orbitals.", "dipole_and_polarisability": "ωB97M-V without its VV10 term, in PySCF, with all electrons in x2c-TZVPPall and diffuse functions. The polarisability is the electronic part alone, from the dipole in small static fields."}, "checks_against_measurements": ["On 13 measured peak cross sections of main-group molecules (etchants, CO2 and halides of Si, Ga, Ge and Sn), BEB on Hartree–Fock's levels is off by a mean of 1.54 Å² (20.6%), and it misses the limits that were set beforehand (20% in values, 50% in their differences, and 85% of those with the right sign). Its mean signed error is -9.8%, and its largest is 3.71 Å². Its differences between related molecules are 38% off, and 10 of the 11 that are clearly not zero have the right sign. On those 13, BEB on G₀W₀'s levels is off by 22.7%, and misses the limits too. On 7 more (alcohols, oxides of nitrogen and C2H2), which are too few to judge, the two are off by 12.5% and 20.6%, or 16.1% and 19.5% with a rough value for SiMe4.", "The rates, and the cross sections away from the peak, aren't checked.", "On 240 measured photoelectron bands up to 20 eV, of 50 small closed-shell molecules with no metal (matched in order), G₀W₀ is off by a mean of 0.24 eV (1.6%) and at most 1.0 eV, which passes the limit of 3% that was set beforehand. On 58 measured first bands of closed shells, many with heavy atoms, G₀W₀ is off by a mean of 0.15 eV (1.3%) and at most 0.5 eV, which passes the limit of 3% that was set beforehand. Radicals' aren't checked.", "On 16 measured polarisabilities (of hydrides, halides, three metallocenes and OsO4), ωB97M-V is off by a mean of 0.31 Å³ (3.6%), which passes the limit of 6% that was set beforehand, as do its trends. It had no case like this one, so this counts as unchecked."], "vertical_ionisation_energy_eV": {"ωB97M-V": 9.28, "PBE0-D3(BJ)": 9.2, "r²SCAN-D4": 9.14, "B2GP-PLYP-D3(BJ)": 9.27, "CCSD(T)": 9.41}, "Hartree–Fock_orbitals_[binding_eV,kinetic_eV,electrons]": [[9.4, 22.8, 2, "moved to the ionisation energy"], [14.2, 41.5, 2], [15.2, 29.0, 4], [16.5, 75.2, 4], [19.1, 53.2, 2], [25.8, 31.7, 2], [41.3, 103.3, 2], [305.1, 435.9, 2], [713.9, 1013.4, 2]], "BEB_cross_section_Å²": {"10 eV": 0.136, "12 eV": 0.528, "15 eV": 1.07, "20 eV": 2.54, "30 eV": 4.78, "50 eV": 6.62, "70 eV": 7.04, "100 eV": 6.9, "200 eV": 5.55, "500 eV": 3.31, "1000 eV": 2.02}, "its_peak": {"eV": 76, "Å²": 7.06}, "BEB_rate_coefficient_for_Maxwellian_electrons_m³_per_s": {"kT = 2 eV": {"value": 2.4e-16, "with_the_methods'_highest_and_lowest_ionisation_energies": [2.2e-16, 2.6e-16]}, "kT = 3 eV": {"value": 1.7e-15, "with_the_methods'_highest_and_lowest_ionisation_energies": [1.6e-15, 1.8e-15]}, "kT = 5 eV": {"value": 9.8e-15, "with_the_methods'_highest_and_lowest_ionisation_energies": [9.5e-15, 1e-14]}, "kT = 10 eV": {"value": 4.9e-14, "with_the_methods'_highest_and_lowest_ionisation_energies": [4.8e-14, 5e-14]}}, "on_G₀W₀'s_levels": {"G₀W₀_levels_[binding_eV,kinetic_eV,electrons,make-up]": [[9.4, 27.1, 2, "36% Ge 4p, 26% C 2p"], [13.3, 55.9, 2, "51% F 2p, 22% C 2p"], [14.1, 64.0, 4, "66% F 2p"], [14.7, 38.0, 4, "42% C 2p, 26% H 1s"], [17.4, 43.2, 2, "42% F 2p, 35% Ge 4s"], [22.7, 32.3, 2, "50% C 2s, 36% H 1s"], [35.3, 103.6, 2, "89% F 2s"], [279.1, 435.5, 2, "99% C 1s", "DFT's"], [672.4, 1012.9, 2, "100% F 1s", "DFT's"]], "BEB_cross_section_Å²": {"10 eV": 0.105, "12 eV": 0.454, "15 eV": 1.08, "20 eV": 2.78, "30 eV": 5.2, "50 eV": 7.19, "70 eV": 7.65, "100 eV": 7.51, "200 eV": 6.06, "500 eV": 3.61, "1000 eV": 2.2}, "its_peak": {"eV": 76, "Å²": 7.67}, "BEB_rate_coefficient_for_Maxwellian_electrons_m³_per_s": {"kT = 2 eV": 2.2e-16, "kT = 3 eV": 1.7e-15, "kT = 5 eV": 1e-14, "kT = 10 eV": 5.3e-14}, "agreement": "Its first level, at 9.38 eV, is 1% above ωB97M-V's vertical ionisation energy. Its peak is 9% above that on Hartree–Fock's levels, and its rate at kT = 3 eV is 1% below theirs."}, "in_ωB97M-V": {"dipole_moment_D": 2.23, "mean_polarisability_Å³": 6.9}, "atoms_in_ωB97X-D3(BJ)_Å": "Ge 0.000 0.000 0.000; C -0.163 1.138 -1.608; H -1.201 1.350 -1.873; H 0.332 0.641 -2.449; H 0.366 2.080 -1.432; F 1.769 -0.050 -0.026", "run_times": ["ωB97X-D3(BJ) relaxations of a neutral species, with its vibrations, and its single points in four functionals and with spin–orbit coupling, and its ions at that structure, its Hartree–Fock orbitals and its dipole in small fields, in PySCF (6 atoms): 177 s on 4 vCPUs (Intel Xeon).", "ωB97X-D3(BJ) single points of a neutral and its cation, with the neutral's Hartree–Fock orbitals and G0W0 levels, in PySCF (6 atoms): 22 s on 4 vCPUs (AMD EPYC)."]}